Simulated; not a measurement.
{"formula": "Nb3Ir2Pd", "space_group": "P4/mmm", "property": "optical response and colour of a metal", "method": {"name": "r²SCAN", "program": "dft", "known_error": "In our tests on 21 metals, its reflectance near 633 nm missed the measured one by 4 percentage points in the median, but by 19 to 28 in copper, TiN and AuAl₂, and in an earlier test by 38 in VN."}, "notes": ["The spectrum is that of independent particles, without local fields or spin–orbit coupling. The free electrons' damping isn't calculated, but taken as 0.1 eV. The transitions between bands are smeared by 0.1 eV, and their lifetimes, which would smooth peaks and dips, are left out.", "A reflectance is a flat surface's at normal incidence, and the colour is that of its mirror reflection in daylight. They and ε are means over polarisations. The film is free-standing and has that mean ε, and the sunlight is AM1.5G. The sphere is far smaller than the wavelength, and a value for a range is a mean over photon energy.", "The lowest plasmon is taken as the first energy at which ε₁ rises through zero with an ε₂ under 2, or under 5 if that zero is sharp. The strongest peak of energy loss can lie far higher. Over 8 eV ε₁ often grazes zero, so the plasmon can be many eV wide, and another zero could have counted. Its energy hasn't been tested against measurement."], "structure": {"cell": {"a": 2.839, "c": 11.879}, "sites": [["Nb", "1a", 0, 0, 0], ["Nb", "2g", 0, 0, 0.3263], ["Ir", "2h", 0.5, 0.5, 0.1666], ["Pd", "1d", 0.5, 0.5, 0.5]], "relaxed_in": "r²SCAN", "starting_structure": "a calculated one from the Alexandria database"}, "values": {"unscreened_plasma_energy_of_free_electrons_eV": 6.36, "least_unscreened_plasma_energy_over_polarisations_eV": 4.91, "polarisation_of_plasmon_and_onset": "across c", "lowest_plasmon_eV": 12.76, "interband_onset_eV": null, "reflectance_percent": {"450 nm": 57, "550 nm": 59, "633 nm": 57, "650 nm": 57}, "permittivity_at_633_nm": {"ε1": 1.4, "ε2": 26}, "interband_ε2": {"0.5 eV": 70, "0.75 eV": 38, "1 eV": 28, "1.25 eV": 28, "1.5 eV": 31, "2 eV": 25, "3 eV": 21, "5 eV": 15}, "colour_CIELAB": {"L*": 81, "a*": -2, "b*": 1, "C*": 3}, "sunlight_absorbed_by_an_opaque_piece_percent": 36, "daylight_through_a_10_nm_film_percent": 15, "width_of_hyperbolic_range_eV": 0.0, "absorption_of_a_small_sphere_in_water_um2_per_um3": {"400 to 700 nm": 11, "700 to 1350 nm": 4.6}, "mean_interband_ε2_from_800_to_2500_nm": 35}, "ground_state": {"method": "r²SCAN", "program": "dft", "energy_above_hull_meV_per_atom": 32, "magnetic_order": "none"}, "notes_on_the_results": {"notes": ["The free electrons' plasma energy is 6.36 eV (7.0 across c and 4.9 along c). The plasmon is given for light polarised across c, where the crystal conducts best. That polarisation's ε₁ first rises through zero at 1.97 eV, but with an ε₂ of 28 that is too damped to count as a plasmon. The lowest zero that is sharp, or has little loss, is the plasmon at 12.76 eV.", "For light polarised across c, the ε₂ of the transitions between bands is already over 1 at 0.3 eV, the lowest energy that is looked at, so no onset is given. A clear window, in which it stays under 1 just above the plasmon, is looked for only where the plasmon lies under 5 eV.", "At 633 nm, by axis, ε is −0.32 + 28i across c and 4.7 + 22i along c. Depending on the polarisation, it reflects 59% across c and 52% along c, a contrast of 7 points.", "The absorption of a small sphere of it in water has no strong, clear peak between 0.5 and 5 eV, but rises to 37 μm² per μm³ by 5 eV. The sphere's plasmon needs ε₁ near −3.5 and a small ε₂.", "From 2.22 eV to 4.72 eV, ε₁ is negative for one polarisation and positive for another, and that is the widest of several such stretches. But to count as hyperbolic it has to be larger in size than ε₂ in both, and no such range is 0.05 eV wide. Within that stretch it comes nearest at 3.32 eV, where ε is −5.9 + 21i across c and 5.1 + 18i along c."]}, "run_times": {"this_property": ["r²SCAN single point with independent-particle optics (6 atoms, 676 k-points, 338-point k-mesh for the optics, 108 bands, k·p interpolation between the k-points): 65 s on 4 vCPUs (AMD EPYC)."]}}